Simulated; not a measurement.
{"formula": "Y5Si3", "space_group": "P6_3/mcm", "property": "a calculation that gave no result", "of": {"calculation": "a search for hops in a learned potential", "settings": {"ion": "Y", "by": "interstitial"}}, "method": {"name": "a search for hops in a learned potential, for the crystal as relaxed in r²SCAN", "program": "UPET 0.3.1, and the DFT code"}, "caution": "Some of these results are doubtful; see the notes after them.", "structure": {"cell": {"a": 8.455, "c": 6.399}, "sites": [["Y", "4d", "1/3", "2/3", 0], ["Y", "6g", 0.2436, 0, 0.25], ["Si", "6g", 0.6062, 0, 0.25]], "relaxed_in": "r²SCAN", "starting_structure": "a calculated one from the Materials Project"}, "ground_state": {"method": "r²SCAN", "program": "dft", "energy_above_hull_meV_per_atom": 0, "magnetic_order": "none"}, "notes_on_the_results": {"notes": ["No barrier is given for interstitial Y, since in the learned potential PET-MAD the defect relaxes in ways that differ by 0.19 eV on like sites. So DFT had no sound path to calculate. The search ran in the learned potential PET-MAD, in a supercell of 48 atoms that repeats every 10.6 Å, with the crystal's lattice held. The interstitial and its saddles were then relaxed again in a cell of 192 atoms (18.1 Å), whose energies are given. The interstitial can rest in several forms. Form A is at (0.00, 0.12, 0.01), with 3 Y at 2.73 to 2.99 Å and 3 Si at 3.00 to 3.19 Å. Form B, which is as low, is a pair of Y atoms 2.72 Å apart that share one Y2 site. Energies are counted from the interstitial's lowest form. The interstitial's lowest hops are one from form A to form B, in which 2 atoms move together, by 1.06 and 0.98 Å, with its saddle at 0.09 eV; one from form A to form A, of 1.03 Å, at 0.10 eV; one from form A to form A, in which 2 atoms move together, by 2.47 and 2.45 Å, at 0.20 eV; one from form A to form B, in which 3 atoms move together, by 3.10, 2.45 and 1.79 Å, at 0.20 eV; one from form B to form B, in which 2 atoms move together, by 1.28 and 1.28 Å, at 0.20 eV. Of 40 candidate hops, 28 were followed to a saddle, and 6 of those proved to be several hops in a row. As the potential relaxes them, without DFT, the hops that it followed to a saddle cross the crystal along c at 0.20 eV, which fails a check and may be far off. That figure doesn't count as a value. Every barrier, place, length and energy here, but the perfect crystal's, comes from structures that the learned potential relaxed and DFT didn't. Within one search, any second potential only recalculates the energies, with no atom moved, and its figures aren't given here.", "In hindsight, the atoms don't move in step in the hop whose moves are 3.10, 2.45 and 1.79 Å, though they're said to move together. At the top of its path, at least one of them has under a third of the fastest one's pace, for the length of its move.", "The remaining notes are on the crystal's structure and ground state.", "Learned potentials relaxed some other structures of this formula and put them higher, and DFT didn't calculate them, so one may still be lower."]}, "run_times": {"this_calculation": ["The learned potential PET-MAD, relaxations and nudged elastic bands for an interstitial's hops (49 atoms, at least 28 paths, minima and saddles relaxed again with 193 atoms): 21 min on 16 vCPUs (AMD EPYC)."]}}